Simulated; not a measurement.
{"material": "CoSi on Ga₂AsSb(001)", "family": "semiconductors under one contact", "design": {"semiconductor": "Ga2AsSb", "face": "(001)", "contact": "CoSi"}, "name": "CoSi on Ga₂AsSb(001)", "semiconductor": "Ga2AsSb", "semiconductor_face": "(001)", "contact": "CoSi", "contact_structure": "FeSi type", "contact_space_group": "P2_13", "spin": "none, so any magnetic order is left out", "terminating_element": null, "segregated_element": null, "method": "Periodic cells of alternating semiconductor and contact, each with two interfaces and its own orientation of the contact, which takes the strain. The learned potential PET-MAD chose each cell's endings and arrangement. Our DFT code then relaxed all but the semiconductor's middle in r²SCAN (PAW, 480 eV). A barrier joins r²SCAN's Fermi level to the bulk's HSE06 band edges through the electrostatic potential in that middle, with spin–orbit coupling in the valence edge. It and the interface energy are means of the cell's two interfaces. The interface energy is against the bulk semiconductor and the strained contact, whose strain energy is the learned potential's, at the chemical potentials given, which are in the middle of any range that is left free, and against the pure element for any added atoms. That with no reservoir has each cell at the potentials that favour it least, of those that the two crystals allow with the difference between the two mixed elements held as given. A relaxation has settled once its forces are under 0.12 eV/Å and the next step promises under 0.03 eV, or once they are under 0.35 eV/Å and two steps have gained under 0.03 eV.", "check_against_measurements": {"summary": "The calculated electron barriers were compared with 84 published values, for cleanly laid metals and a few silicides on 16 semiconductors, and their difference between two semiconductors under one contact was 0.42 eV off (root mean square), or 0.38 eV without two partly finished cases. Diamond, SiC, GaN and ZnO were then set aside, as their barriers had been 0.6 to 1.2 eV off in separate checks of changing the contact, and on the other eleven it was 0.30 eV off, against 0.58 eV for predicting none, with barriers that were 0.16 eV too low on average, and nearly 0.4 eV on ZnS, ZnTe and CdTe. The difference between two contacts on one III–V crystal was worse than predicting none, and so was that between two nitrides or other such compounds on Si or Ge. On Ge, counting a later comparison, six of the seven contacts that were calculated under 0.35 eV measure 0.49 to 0.60. The ordered alloys, InAs, GaSb, AlSb, AlP, BP, BAs, BeTe, CdSe, the polar faces of CdS, compound contacts on any of these but Si and Ge, hole barriers, interface energies and the effect of changing the face are unchecked.", "properties": {"electron barrier": {"bar": "missed, with an error in a change of 0.42 eV, against a bar of 0.40 and 1.50 for predicting no change, once two partly finished cases are counted", "least_change_taken_as_resolved": "0.45 eV"}}, "failed": {"a barrier's change between two contacts on one III–V crystal": "an error in a change of 0.22 eV, against a bar of 0.40 and 0.17 for predicting no change", "a barrier's change between two nitrides or other such compounds on Si or Ge": "an error in a change of 0.36 eV, against a bar of 0.40 and 0.26 for predicting no change"}}, "notes": ["arsenic's chemical potential is against its layers as r²SCAN relaxed them, which lie much further apart than in grey arsenic", "every interface is clean and at 0 K; the search lets the outer 3 to 4 Å of each crystal mix, which for a reactive metal can take up most or all of the contact, as that may be only 11 Å thick", "the search is short and can miss the lowest arrangement, and the barriers have no image lowering or band bending", "the k-mesh is shifted to leave out the zone's centre, so states at a band's very edge aren't sampled; a negative barrier means that the Fermi level lies in the band, and its size is rough", "VASP supplied the band edges' small steps from the k-mesh to the true extrema, and the spin–orbit shift", "the two mixed elements' chemical potentials differ as the energies of formation of GaAs and GaSb do, or as nearly as the contact allows", "Ga₂AsSb is an ordered crystal, which stands for the alloy with equal parts", "a parent compound's calculated gap is 0.2 to 0.4 eV too narrow, so this crystal's is probably narrower than the real alloy's"], "caution": "Some of these results are doubtful; see the notes after them.", "electron_barrier_eV": 0.09, "hole_barrier_eV": 0.32, "hse06_band_gap_eV": 0.41, "interface_energy_J_per_m2": null, "interface_energy_with_no_reservoir_J_per_m2": null, "values_are": "means over the cells", "cells_without_a_result": 0, "barrier_standard_error_eV": 0.1, "barrier_standard_error_is": "from the 0.14 eV by which such a contact's cells usually scatter", "chemical_potentials_against_the_elements_eV": {"Ga": -0.2, "As": -0.63, "Sb": -0.2, "Co": -0.49, "Si": -0.49}, "cells": [{"contact_face": "(110)", "contact_strains_percent": [1.1, -4.7], "area_angstrom2": 104.6, "formula": "As24Co76Ga51Sb25Si71", "electron_barrier_eV": 0.05, "hole_barrier_eV": 0.36, "interface_energy_J_per_m2": null, "k_mesh": [4, 2, 1], "largest_force_eV_per_angstrom": 0.104, "relaxation_settled": true, "thickest_mixed_layer_angstrom": 0.0, "contact_atoms": 147, "contact_atoms_over_3.6_angstrom_from_the_semiconductors": 100, "structure_from_the_learned_potential": {"lattice_angstrom": [[8.351, 0.0, 0.0], [0.0, 12.527, 0.0], [0.043, -0.03, 38.672]], "species": ["Si", "Si", "Si", "Si", "Si", "Si", "Si", "Si", "Co", "Co", "Co", "Co", "Si", "Si", "Si", "Si", "Co", "Co", "Co", "Co", "Co", "Co", "Co", "Co", "Co", "Si", "Si", "Si", "Si", "Co", "Co", "Co", "Si", "Si", "Si", "Ga", "Ga", "Ga", "Ga", "Ga", "Ga", "Ga", "Ga", "Sb", "Sb", "Sb", "Sb", "Sb", "Sb", "Ga", "Ga", "Ga", "Ga", "Ga", "Ga", "As", "As", "As", "As", "As", "As", "Ga", "Ga", "Ga", "Ga", "Ga", "Ga", "Sb", "Sb", "Sb", "Sb", "Sb", "Sb", "Ga", "Ga", "Ga", "Ga", "Ga", "Ga", "As", "As", "As", "As", "As", "As", "Ga", "Ga", "Ga", "Ga", "Ga", "Ga", "Sb", "Sb", "Sb", "Sb", "Sb", "Sb", "Ga", "Ga", "Ga", "Ga", "Ga", "Ga", "As", "As", "As", "As", "As", "As", "Ga", "Ga", "Ga", "Ga", "Ga", "Ga", "Sb", "Sb", "Sb", "Sb", "Sb", "Sb", "Ga", "Ga", "Ga", "Ga", "Ga", "Ga", "Sb", "Ga", "As", "As", "As", "As", "As", "As", "Co", "Co", "Co", "Co", "Co", "Co", "Co", "Co", "Si", "Co", "Co", "Si", "Si", "Si", "Co", "Co", "Si", "Si", "Si", "Si", "Si", "Si", "Si", "Si", "Si", "Si", "Si", "Si", "Co", "Co", "Co", "Co", "Co", "Co", "Co", "Co", "Co", "Co", "Co", "Co", "Co", "Co", "Co", "Co", "Si", "Si", "Si", "Si", "Si", "Si", "Si", "Si", "Si", "Si", "Si", "Si", "Si", "Si", "Si", "Si", "Co", "Co", "Co", "Co", "Co", "Co", "Co", "Co", "Co", "Co", "Co", "Co", "Co", "Co", "Co", "Co", "Si", "Si", "Si", "Si", "Si", "Si", "Si", "Si", "Si", "Si", "Si", "Si", "Si", "Si", "Si", "Si", "Co", "Co", "Co", "Co", "Co", "Co", "Co", "Co", "Co", "Co", "Co", "Co", "Co", "Co", "Co", "Co", "Si", "Si", "Si", "Si"], "cartesian_positions_angstrom": [[3.646, 6.446, -16.214], [7.819, 6.442, -16.182], [3.623, 0.169, -16.082], [7.798, 0.176, -16.081], [1.552, 8.031, -15.804], [1.56, 1.706, -15.784], [5.735, 8.012, -15.793], [5.741, 1.714, -15.765], [3.606, 2.403, -15.282], [7.774, 2.398, -15.236], [3.61, 8.696, -15.228], [7.777, 8.682, -15.215], [6.537, 4.309, -15.185], [2.343, 4.326, -15.157], [2.363, 10.586, -15.071], [6.538, 10.586, -15.068], [0.297, 4.896, -14.624], [4.466, 4.892, -14.593], [0.3, 11.126, -14.465], [4.481, 11.122, -14.455], [2.377, 6.488, -14.382], [6.543, 6.46, -14.292], [2.374, 0.164, -14.047], [6.547, 0.184, -14.056], [1.53, 2.661, -13.732], [4.402, 7.037, -13.744], [0.264, 6.982, -13.724], [4.417, 0.807, -13.673], [0.253, 0.813, -13.673], [5.626, 2.687, -13.671], [1.531, 8.872, -13.583], [5.702, 8.88, -13.559], [3.557, 3.39, -13.154], [7.831, 9.512, -13.025], [3.635, 9.511, -13.013], [7.862, 3.458, -12.895], [5.734, 4.832, -12.457], [1.69, 11.08, -12.186], [5.885, 11.072, -12.162], [2.251, 7.083, -11.998], [6.496, 7.306, -11.888], [6.345, 1.365, -11.797], [2.208, 1.472, -11.8], [4.279, 6.264, -10.407], [0.166, 6.41, -10.358], [3.98, 10.533, -10.312], [8.165, 10.569, -10.305], [0.084, 1.97, -10.218], [4.262, 1.902, -10.17], [0.01, 4.22, -8.771], [4.276, 8.402, -8.753], [0.094, 8.445, -8.719], [4.18, 4.152, -8.725], [8.246, 12.512, -8.545], [4.066, 12.464, -8.523], [6.181, -0.03, -7.204], [6.279, 4.196, -7.349], [6.332, 8.37, -7.336], [1.998, 12.499, -7.2], [2.088, 4.193, -7.343], [2.164, 8.37, -7.332], [6.263, 10.405, -5.888], [6.26, 2.111, -5.91], [6.268, 6.281, -5.933], [2.09, 10.405, -5.885], [2.081, 2.11, -5.908], [2.092, 6.282, -5.931], [0.0, 10.439, -4.326], [8.351, 2.088, -4.326], [0.0, 6.264, -4.326], [4.176, 10.439, -4.326], [4.176, 2.088, -4.326], [4.176, 6.264, -4.326], [0.0, 0.0, -2.748], [8.351, 4.176, -2.748], [8.351, 8.351, -2.748], [4.176, 12.527, -2.748], [4.176, 4.176, -2.748], [4.176, 8.351, -2.748], [6.264, 0.0, -1.374], [6.264, 4.176, -1.374], [6.264, 8.351, -1.374], [2.088, 12.527, -1.374], [2.088, 4.176, -1.374], [2.088, 8.351, -1.374], [6.264, 10.439, 0.0], [6.264, 2.088, 0.0], [6.264, 6.264, 0.0], [2.088, 10.439, 0.0], [2.088, 2.088, 0.0], [2.088, 6.264, 0.0], [0.0, 10.439, 1.579], [8.351, 2.088, 1.579], [0.0, 6.264, 1.579], [4.176, 10.439, 1.579], [4.176, 2.088, 1.579], [4.176, 6.264, 1.579], [0.0, 0.0, 3.158], [8.351, 4.176, 3.158], [8.351, 8.351, 3.158], [4.176, 12.527, 3.158], [4.176, 4.176, 3.158], [4.176, 8.351, 3.158], [6.264, 0.0, 4.531], [6.264, 4.176, 4.531], [6.264, 8.351, 4.531], [2.088, 12.527, 4.531], [2.088, 4.176, 4.531], [2.088, 8.351, 4.531], [6.217, 10.456, 5.932], [6.279, 2.075, 6.015], [6.234, 6.252, 5.827], [2.114, 10.447, 5.931], [2.102, 2.102, 5.928], [2.065, 6.254, 5.832], [4.151, 6.237, 7.376], [8.324, 6.191, 7.366], [-0.011, 10.445, 7.481], [4.153, 10.577, 7.602], [4.128, 2.078, 7.642], [0.137, 2.0, 7.758], [4.193, 8.308, 8.914], [8.367, 8.256, 8.915], [4.33, 4.298, 9.12], [0.177, 4.29, 9.144], [-0.031, 12.195, 9.508], [3.898, 12.496, 9.568], [6.157, 1.492, 10.103], [1.883, 1.676, 10.163], [2.082, 7.915, 10.247], [6.256, 7.931, 10.252], [6.49, 4.334, 10.733], [2.312, 4.256, 10.741], [6.536, 10.469, 10.839], [2.387, 10.441, 10.843], [4.449, 4.811, 11.621], [0.333, 11.141, 11.651], [0.272, 4.816, 11.625], [4.496, 11.132, 11.682], [2.469, 0.149, 11.847], [2.396, 6.39, 11.9], [6.569, 6.403, 11.902], [6.637, 0.101, 12.023], [0.336, 0.738, 12.478], [5.741, 2.606, 12.43], [1.552, 2.62, 12.438], [4.491, 0.733, 12.498], [4.445, 6.963, 12.452], [0.272, 6.962, 12.453], [5.724, 8.846, 12.468], [1.546, 8.845, 12.462], [3.67, 3.241, 13.019], [7.844, 3.247, 13.023], [7.85, 9.541, 13.03], [3.673, 9.534, 13.036], [1.603, 11.114, 13.486], [5.736, 4.831, 13.472], [5.766, 11.089, 13.521], [1.561, 4.833, 13.475], [2.4, 1.135, 14.0], [6.581, 1.131, 14.052], [6.559, 7.389, 14.027], [2.384, 7.388, 14.022], [3.643, 11.775, 14.125], [7.842, 11.767, 14.13], [3.618, 5.496, 14.08], [7.791, 5.498, 14.082], [4.526, 1.712, 14.73], [0.361, 1.714, 14.73], [4.515, 7.979, 14.726], [0.342, 7.98, 14.724], [2.432, 9.542, 14.96], [2.427, 3.275, 14.952], [6.608, 9.535, 14.966], [6.601, 3.273, 14.949], [1.56, 12.008, 15.666], [1.542, 5.742, 15.639], [5.735, 12.007, 15.676], [5.717, 5.74, 15.64], [0.305, 10.128, 15.638], [0.296, 3.861, 15.621], [4.478, 10.128, 15.643], [4.47, 3.861, 15.622], [3.671, 6.424, 16.212], [3.684, 0.164, 16.245], [7.848, 6.425, 16.214], [7.865, 0.164, 16.246], [1.593, 7.971, 16.603], [1.602, 1.701, 16.613], [5.768, 7.969, 16.606], [5.774, 1.7, 16.616], [2.389, 10.522, 17.208], [2.386, 4.253, 17.183], [6.566, 10.52, 17.212], [6.563, 4.253, 17.183], [3.641, 8.643, 17.203], [3.647, 2.374, 17.206], [7.818, 8.644, 17.203], [7.822, 2.375, 17.204], [0.337, 4.846, 17.859], [0.34, 11.111, 17.896], [4.513, 4.846, 17.858], [4.515, 11.111, 17.897], [2.424, 6.414, 18.097], [2.427, 0.148, 18.131], [6.601, 6.414, 18.098], [6.605, 0.147, 18.132], [1.554, 8.885, 18.771], [1.557, 2.614, 18.768], [5.731, 8.885, 18.772], [5.734, 2.612, 18.77], [0.299, 7.005, 18.772], [0.299, 0.735, 18.808], [4.476, 7.006, 18.768], [4.475, 0.734, 18.809], [3.686, 3.289, 19.355], [3.68, 9.558, 19.373], [7.862, 3.289, 19.359], [7.856, 9.559, 19.375], [1.594, 4.835, 19.737], [1.587, 11.109, 19.787], [5.774, 4.834, 19.736], [5.764, 11.108, 19.788], [2.39, 7.401, 20.325], [2.388, 1.124, 20.349], [6.568, 7.398, 20.328], [6.564, 1.123, 20.352], [3.648, 5.513, 20.309], [3.637, 11.774, 20.389], [7.82, 5.514, 20.32], [7.813, 11.774, 20.39], [0.338, 1.707, 21.009], [0.335, 7.991, 20.993], [4.516, 1.705, 21.011], [4.517, 7.993, 20.99], [2.43, 3.279, 21.222], [2.43, 9.56, 21.255], [6.608, 3.278, 21.228], [6.607, 9.557, 21.258], [1.566, 5.76, 21.863], [1.564, 12.014, 21.972], [5.742, 5.755, 21.88], [5.741, 12.014, 21.973], [0.306, 3.871, 21.92], [0.302, 10.148, 21.959], [4.48, 3.876, 21.895], [4.483, 10.15, 21.954]]}, "structure_relaxed_in_r2scan": {"lattice_angstrom": [[8.351, 0.0, 0.0], [0.0, 12.527, 0.0], [0.053, -0.038, 38.707]], "species": ["Si", "Si", "Si", "Si", "Si", "Si", "Si", "Si", "Co", "Co", "Co", "Co", "Si", "Si", "Si", "Si", "Co", "Co", "Co", "Co", "Co", "Co", "Co", "Co", "Co", "Si", "Si", "Si", "Si", "Co", "Co", "Co", "Si", "Si", "Si", "Ga", "Ga", "Ga", "Ga", "Ga", "Ga", "Ga", "Ga", "Sb", "Sb", "Sb", "Sb", "Sb", "Sb", "Ga", "Ga", "Ga", "Ga", "Ga", "Ga", "As", "As", "As", "As", "As", "As", "Ga", "Ga", "Ga", "Ga", "Ga", "Ga", "Sb", "Sb", "Sb", "Sb", "Sb", "Sb", "Ga", "Ga", "Ga", "Ga", "Ga", "Ga", "As", "As", "As", "As", "As", "As", "Ga", "Ga", "Ga", "Ga", "Ga", "Ga", "Sb", "Sb", "Sb", "Sb", "Sb", "Sb", "Ga", "Ga", "Ga", "Ga", "Ga", "Ga", "As", "As", "As", "As", "As", "As", "Ga", "Ga", "Ga", "Ga", "Ga", "Ga", "Sb", "Sb", "Sb", "Sb", "Sb", "Sb", "Ga", "Ga", "Ga", "Ga", "Ga", "Ga", "Sb", "Ga", "As", "As", "As", "As", "As", "As", "Co", "Co", "Co", "Co", "Co", "Co", "Co", "Co", "Si", "Co", "Co", "Si", "Si", "Si", "Co", "Co", "Si", "Si", "Si", "Si", "Si", "Si", "Si", "Si", "Si", "Si", "Si", "Si", "Co", "Co", "Co", "Co", "Co", "Co", "Co", "Co", "Co", "Co", "Co", "Co", "Co", "Co", "Co", "Co", "Si", "Si", "Si", "Si", "Si", "Si", "Si", "Si", "Si", "Si", "Si", "Si", "Si", "Si", "Si", "Si", "Co", "Co", "Co", "Co", "Co", "Co", "Co", "Co", "Co", "Co", "Co", "Co", "Co", "Co", "Co", "Co", "Si", "Si", "Si", "Si", "Si", "Si", "Si", "Si", "Si", "Si", "Si", "Si", "Si", "Si", "Si", "Si", "Co", "Co", "Co", "Co", "Co", "Co", "Co", "Co", "Co", "Co", "Co", "Co", "Co", "Co", "Co", "Co", "Si", "Si", "Si", "Si"], "cartesian_positions_angstrom": [[3.631, 6.449, -16.247], [7.804, 6.438, -16.216], [3.597, 0.17, -16.103], [7.779, 0.176, -16.106], [1.547, 8.032, -15.833], [1.563, 1.712, -15.815], [5.73, 8.014, -15.82], [5.744, 1.722, -15.793], [3.602, 2.394, -15.298], [7.772, 2.392, -15.242], [3.6, 8.694, -15.238], [7.772, 8.682, -15.229], [6.522, 4.302, -15.209], [2.327, 4.321, -15.186], [2.349, 10.594, -15.11], [6.522, 10.59, -15.106], [0.282, 4.9, -14.652], [4.445, 4.899, -14.608], [0.287, 11.141, -14.491], [4.464, 11.141, -14.474], [2.377, 6.49, -14.384], [6.542, 6.454, -14.293], [2.376, 0.131, -13.898], [6.554, 0.174, -13.976], [1.534, 2.641, -13.754], [4.402, 7.026, -13.786], [0.259, 6.975, -13.784], [4.419, 0.806, -13.714], [0.264, 0.801, -13.711], [5.618, 2.674, -13.68], [1.503, 8.856, -13.58], [5.671, 8.868, -13.556], [3.547, 3.392, -13.175], [7.806, 9.522, -13.083], [3.608, 9.521, -13.07], [7.883, 3.475, -12.914], [5.733, 4.807, -12.519], [1.666, 11.036, -12.205], [5.88, 11.055, -12.204], [2.221, 7.023, -12.017], [6.467, 7.262, -11.908], [6.379, 1.418, -11.796], [2.236, 1.546, -11.776], [4.272, 6.291, -10.398], [0.14, 6.382, -10.365], [4.003, 10.548, -10.311], [8.178, 10.57, -10.29], [0.112, 1.986, -10.19], [4.303, 1.918, -10.15], [0.015, 4.229, -8.754], [4.259, 8.416, -8.746], [0.095, 8.427, -8.72], [4.19, 4.172, -8.732], [8.264, 12.512, -8.532], [4.087, 12.468, -8.505], [6.2, -0.028, -7.187], [6.28, 4.193, -7.336], [6.327, 8.372, -7.335], [2.015, 12.505, -7.188], [2.096, 4.192, -7.332], [2.159, 8.375, -7.315], [6.265, 10.401, -5.885], [6.26, 2.111, -5.909], [6.268, 6.283, -5.936], [2.091, 10.408, -5.881], [2.084, 2.112, -5.907], [2.095, 6.281, -5.931], [0.0, 10.439, -4.326], [8.351, 2.088, -4.326], [0.0, 6.264, -4.326], [4.176, 10.439, -4.326], [4.176, 2.088, -4.326], [4.176, 6.264, -4.326], [0.0, 0.0, -2.748], [8.351, 4.176, -2.748], [8.351, 8.351, -2.748], [4.176, 12.527, -2.748], [4.176, 4.176, -2.748], [4.176, 8.351, -2.748], [6.264, 0.0, -1.374], [6.264, 4.176, -1.374], [6.264, 8.351, -1.374], [2.088, 12.527, -1.374], [2.088, 4.176, -1.374], [2.088, 8.351, -1.374], [6.264, 10.439, 0.0], [6.264, 2.088, 0.0], [6.264, 6.264, 0.0], [2.088, 10.439, 0.0], [2.088, 2.088, 0.0], [2.088, 6.264, 0.0], [0.0, 10.439, 1.579], [8.351, 2.088, 1.579], [0.0, 6.264, 1.579], [4.176, 10.439, 1.579], [4.176, 2.088, 1.579], [4.176, 6.264, 1.579], [0.0, 0.0, 3.158], [8.351, 4.176, 3.158], [8.351, 8.351, 3.158], [4.176, 12.527, 3.158], [4.176, 4.176, 3.158], [4.176, 8.351, 3.158], [6.264, 0.0, 4.531], [6.264, 4.176, 4.531], [6.264, 8.351, 4.531], [2.088, 12.527, 4.531], [2.088, 4.176, 4.531], [2.088, 8.351, 4.531], [6.223, 10.464, 5.946], [6.267, 2.08, 6.026], [6.228, 6.249, 5.84], [2.108, 10.454, 5.944], [2.082, 2.117, 5.921], [2.067, 6.25, 5.846], [4.147, 6.274, 7.398], [8.318, 6.236, 7.378], [-0.01, 10.485, 7.516], [4.156, 10.595, 7.605], [4.098, 2.09, 7.604], [0.119, 2.036, 7.743], [4.17, 8.349, 8.959], [8.353, 8.295, 8.957], [4.353, 4.312, 9.111], [0.19, 4.329, 9.138], [0.124, 12.225, 9.559], [3.992, 12.489, 9.588], [6.169, 1.514, 10.097], [1.988, 1.692, 10.18], [2.07, 7.87, 10.254], [6.24, 7.902, 10.256], [6.486, 4.332, 10.703], [2.304, 4.247, 10.712], [6.528, 10.465, 10.823], [2.367, 10.447, 10.81], [4.441, 4.79, 11.607], [0.328, 11.115, 11.678], [0.267, 4.795, 11.613], [4.495, 11.102, 11.696], [2.475, 0.129, 11.823], [2.4, 6.362, 11.89], [6.572, 6.385, 11.889], [6.651, 0.086, 11.986], [0.336, 0.722, 12.484], [5.731, 2.574, 12.407], [1.546, 2.598, 12.412], [4.495, 0.704, 12.508], [4.442, 6.948, 12.444], [0.27, 6.95, 12.448], [5.719, 8.816, 12.457], [1.545, 8.807, 12.445], [3.661, 3.224, 13.011], [7.832, 3.226, 13.008], [7.841, 9.508, 13.026], [3.662, 9.504, 13.032], [1.613, 11.088, 13.488], [5.74, 4.811, 13.466], [5.772, 11.075, 13.517], [1.566, 4.809, 13.472], [2.4, 1.116, 14.016], [6.58, 1.113, 14.06], [6.566, 7.373, 14.047], [2.388, 7.37, 14.041], [3.644, 11.756, 14.108], [7.84, 11.753, 14.099], [3.625, 5.474, 14.053], [7.797, 5.474, 14.05], [4.527, 1.703, 14.72], [0.361, 1.705, 14.718], [4.52, 7.97, 14.716], [0.347, 7.968, 14.72], [2.428, 9.526, 14.96], [2.423, 3.261, 14.944], [6.605, 9.521, 14.963], [6.596, 3.257, 14.938], [1.566, 12.003, 15.648], [1.557, 5.733, 15.623], [5.747, 12.004, 15.658], [5.732, 5.735, 15.624], [0.302, 10.116, 15.638], [0.29, 3.849, 15.621], [4.476, 10.117, 15.644], [4.467, 3.849, 15.624], [3.684, 6.41, 16.213], [3.691, 0.148, 16.242], [7.86, 6.408, 16.213], [7.871, 0.149, 16.244], [1.595, 7.964, 16.61], [1.602, 1.695, 16.616], [5.77, 7.963, 16.611], [5.773, 1.693, 16.622], [2.388, 10.515, 17.212], [2.387, 4.245, 17.186], [6.565, 10.514, 17.216], [6.562, 4.245, 17.187], [3.649, 8.627, 17.201], [3.652, 2.356, 17.204], [7.825, 8.627, 17.201], [7.827, 2.357, 17.2], [0.333, 4.835, 17.846], [0.337, 11.103, 17.881], [4.51, 4.836, 17.849], [4.511, 11.102, 17.883], [2.422, 6.408, 18.103], [2.423, 0.144, 18.139], [6.598, 6.409, 18.104], [6.6, 0.143, 18.14], [1.56, 8.891, 18.778], [1.563, 2.618, 18.77], [5.738, 8.892, 18.778], [5.741, 2.619, 18.775], [0.3, 6.997, 18.774], [0.299, 0.728, 18.809], [4.476, 6.999, 18.772], [4.475, 0.727, 18.811], [3.689, 3.28, 19.359], [3.682, 9.553, 19.379], [7.865, 3.281, 19.362], [7.858, 9.553, 19.38], [1.599, 4.833, 19.74], [1.589, 11.105, 19.788], [5.778, 4.833, 19.744], [5.765, 11.104, 19.791], [2.388, 7.397, 20.326], [2.387, 1.121, 20.354], [6.563, 7.393, 20.33], [6.562, 1.12, 20.358], [3.653, 5.498, 20.323], [3.642, 11.765, 20.402], [7.827, 5.499, 20.334], [7.817, 11.766, 20.4], [0.337, 1.696, 21.019], [0.33, 7.98, 20.996], [4.517, 1.697, 21.023], [4.512, 7.985, 20.995], [2.434, 3.275, 21.24], [2.425, 9.557, 21.277], [6.611, 3.275, 21.248], [6.603, 9.552, 21.283], [1.57, 5.76, 21.88], [1.563, 12.014, 21.988], [5.746, 5.759, 21.905], [5.739, 12.013, 21.996], [0.312, 3.861, 21.922], [0.299, 10.142, 21.962], [4.485, 3.87, 21.904], [4.479, 10.142, 21.958]]}}, {"contact_face": "(100)", "contact_strains_percent": [-4.7, -4.7], "area_angstrom2": 69.7, "formula": "As16Co56Ga32Sb20Si56", "electron_barrier_eV": 0.14, "hole_barrier_eV": 0.27, "interface_energy_J_per_m2": null, "k_mesh": [4, 4, 1], "largest_force_eV_per_angstrom": 0.072, "relaxation_settled": true, "thickest_mixed_layer_angstrom": 0.0, "contact_atoms": 112, "contact_atoms_over_3.6_angstrom_from_the_semiconductors": 90, "structure_from_the_learned_potential": {"lattice_angstrom": [[8.351, 0.0, 0.0], [0.0, 8.351, 0.0], [-1.989, -1.004, 42.645]], "species": ["Co", "Co", "Co", "Co", "Si", "Si", "Si", "Si", "Si", "Si", "Si", "Si", "Co", "Co", "Co", "Co", "Co", "Co", "Co", "Co", "Si", "Si", "Si", "Si", "Si", "Si", "Si", "Si", "Co", "Co", "Co", "Co", "Sb", "Sb", "Sb", "Sb", "Ga", "Ga", "Ga", "Ga", "As", "As", "As", "As", "Ga", "Ga", "Ga", "Ga", "Sb", "Sb", "Sb", "Sb", "Ga", "Ga", "Ga", "Ga", "As", "As", "As", "As", "Ga", "Ga", "Ga", "Ga", "Sb", "Sb", "Sb", "Sb", "Ga", "Ga", "Ga", "Ga", "As", "As", "As", "As", "Ga", "Ga", "Ga", "Ga", "Sb", "Sb", "Sb", "Sb", "Ga", "Ga", "Ga", "Ga", "As", "As", "As", "As", "Ga", "Ga", "Ga", "Ga", "Sb", "Sb", "Sb", "Sb", "Co", "Co", "Co", "Co", "Si", "Si", "Si", "Si", "Si", "Si", "Si", "Si", "Co", "Co", "Co", "Co", "Co", "Co", "Co", "Co", "Si", "Si", "Si", "Si", "Si", "Si", "Si", "Si", "Co", "Co", "Co", "Co", "Co", "Co", "Co", "Co", "Si", "Si", "Si", "Si", "Si", "Si", "Si", "Si", "Co", "Co", "Co", "Co", "Co", "Co", "Co", "Co", "Si", "Si", "Si", "Si", "Si", "Si", "Si", "Si", "Co", "Co", "Co", "Co", "Co", "Co", "Co", "Co", "Si", "Si", "Si", "Si", "Si", "Si", "Si", "Si", "Co", "Co", "Co", "Co"], "cartesian_positions_angstrom": [[5.117, 4.249, -15.91], [0.941, 0.073, -15.91], [0.94, 4.253, -15.905], [5.116, 0.077, -15.905], [2.989, 0.928, -15.814], [7.165, 5.104, -15.814], [7.161, 0.935, -15.81], [2.986, 5.111, -15.81], [5.052, 6.381, -14.97], [0.876, 2.206, -14.97], [5.059, 2.211, -14.952], [0.883, 6.387, -14.952], [7.204, 7.231, -14.948], [3.028, 3.056, -14.948], [3.025, 7.226, -14.928], [7.201, 3.05, -14.928], [2.119, 0.927, -13.684], [6.294, 5.103, -13.684], [6.299, 0.932, -13.656], [2.123, 5.108, -13.656], [0.072, 0.1, -13.371], [4.248, 4.275, -13.371], [4.229, 0.104, -13.364], [0.053, 4.279, -13.364], [2.098, 3.008, -12.777], [6.274, 7.184, -12.777], [2.097, 7.163, -12.662], [6.273, 2.987, -12.662], [8.329, 6.361, -12.65], [4.153, 2.185, -12.65], [4.184, 6.362, -12.648], [8.36, 2.187, -12.648], [7.771, 6.248, -10.252], [3.595, 2.072, -10.252], [4.769, 6.244, -10.25], [0.593, 2.069, -10.25], [0.008, 4.145, -8.697], [4.183, 8.32, -8.697], [4.17, 4.15, -8.693], [8.346, 8.326, -8.693], [6.264, 8.421, -7.289], [6.264, 4.12, -7.299], [2.088, -0.056, -7.299], [2.088, 4.245, -7.29], [6.264, 6.269, -5.942], [6.263, 2.097, -5.88], [2.087, 6.273, -5.88], [2.088, 2.094, -5.942], [8.351, 6.264, -4.326], [0.0, 2.088, -4.326], [4.176, 6.264, -4.326], [4.176, 2.088, -4.326], [0.0, 0.0, -2.748], [0.0, 4.176, -2.748], [4.176, 0.0, -2.748], [4.176, 4.176, -2.748], [6.264, 8.351, -1.374], [6.264, 4.176, -1.374], [2.088, 0.0, -1.374], [2.088, 4.176, -1.374], [6.264, 6.264, 0.0], [6.264, 2.088, 0.0], [2.088, 6.264, 0.0], [2.088, 2.088, 0.0], [8.351, 6.264, 1.579], [0.0, 2.088, 1.579], [4.176, 6.264, 1.579], [4.176, 2.088, 1.579], [0.0, 0.0, 3.158], [0.0, 4.176, 3.158], [4.176, 0.0, 3.158], [4.176, 4.176, 3.158], [6.264, 8.351, 4.531], [6.264, 4.176, 4.531], [2.088, 0.0, 4.531], [2.088, 4.176, 4.531], [6.262, 6.264, 5.908], [6.262, 2.089, 5.908], [2.087, 6.264, 5.907], [2.087, 2.089, 5.908], [4.174, 2.084, 7.493], [-0.0, 6.26, 7.493], [-0.0, 2.084, 7.493], [4.174, 6.26, 7.493], [0.003, 4.172, 9.075], [4.18, 4.172, 9.075], [0.003, -0.004, 9.075], [4.18, -0.004, 9.075], [2.091, 4.176, 10.46], [6.266, 4.176, 10.461], [2.09, 0.0, 10.46], [6.266, 0.0, 10.462], [2.075, 6.266, 11.825], [6.251, 6.267, 11.825], [2.075, 2.091, 11.825], [6.251, 2.091, 11.825], [8.338, 6.188, 13.45], [4.162, 6.188, 13.45], [8.338, 2.013, 13.45], [4.162, 2.013, 13.45], [4.287, 4.141, 15.19], [0.111, 8.317, 15.19], [0.111, 4.141, 15.19], [4.287, 8.317, 15.19], [2.212, 3.316, 15.405], [6.387, 3.316, 15.405], [2.212, 7.492, 15.405], [6.387, 7.492, 15.405], [4.37, 2.025, 16.183], [0.194, 2.025, 16.183], [0.194, 6.201, 16.183], [4.37, 6.201, 16.183], [6.405, 5.358, 16.367], [2.229, 1.183, 16.367], [6.405, 1.183, 16.367], [2.229, 5.358, 16.367], [7.31, 3.254, 17.625], [7.31, 7.429, 17.625], [3.134, 3.254, 17.625], [3.134, 7.429, 17.625], [0.987, 8.276, 17.678], [5.163, 4.101, 17.678], [5.163, 8.276, 17.678], [0.987, 4.101, 17.678], [7.259, 5.371, 18.526], [7.259, 1.195, 18.526], [3.083, 1.195, 18.526], [3.083, 5.371, 18.526], [5.208, 6.229, 18.605], [1.032, 2.053, 18.605], [5.208, 2.053, 18.605], [1.032, 6.229, 18.605], [4.344, 4.136, 19.912], [4.344, 8.311, 19.912], [0.168, 4.136, 19.912], [0.168, 8.311, 19.912], [2.3, 3.286, 19.968], [2.3, 7.461, 19.968], [6.475, 3.286, 19.968], [6.475, 7.461, 19.968], [4.385, 2.019, 20.814], [4.385, 6.194, 20.814], [0.21, 2.019, 20.814], [0.21, 6.194, 20.814], [2.256, 5.341, 20.88], [2.256, 1.165, 20.88], [6.432, 5.341, 20.88], [6.432, 1.165, 20.88], [3.12, 3.252, 22.191], [3.12, 7.428, 22.19], [7.296, 3.252, 22.19], [7.296, 7.428, 22.191], [0.991, 4.107, 22.255], [0.991, 8.282, 22.255], [5.167, 4.107, 22.255], [5.167, 8.282, 22.255], [3.079, 5.371, 23.1], [3.078, 1.195, 23.101], [7.254, 5.371, 23.101], [7.254, 1.195, 23.1], [1.031, 2.048, 23.16], [1.032, 6.224, 23.16], [5.208, 2.049, 23.16], [5.207, 6.224, 23.16], [4.343, 4.138, 24.469], [4.343, 8.313, 24.469], [0.167, 4.137, 24.469], [0.167, 8.313, 24.469], [2.296, 3.282, 24.543], [2.297, 7.459, 24.544], [6.473, 3.283, 24.544], [6.472, 7.458, 24.543], [4.388, 2.013, 25.386], [4.389, 6.19, 25.388], [0.213, 2.014, 25.388], [0.213, 6.189, 25.386], [2.255, 5.341, 25.439], [2.256, 1.165, 25.44], [6.432, 5.34, 25.44], [6.43, 1.166, 25.439]]}, "structure_relaxed_in_r2scan": {"lattice_angstrom": [[8.351, 0.0, 0.0], [0.0, 8.351, 0.0], [-2.003, -0.979, 42.688]], "species": ["Co", "Co", "Co", "Co", "Si", "Si", "Si", "Si", "Si", "Si", "Si", "Si", "Co", "Co", "Co", "Co", "Co", "Co", "Co", "Co", "Si", "Si", "Si", "Si", "Si", "Si", "Si", "Si", "Co", "Co", "Co", "Co", "Sb", "Sb", "Sb", "Sb", "Ga", "Ga", "Ga", "Ga", "As", "As", "As", "As", "Ga", "Ga", "Ga", "Ga", "Sb", "Sb", "Sb", "Sb", "Ga", "Ga", "Ga", "Ga", "As", "As", "As", "As", "Ga", "Ga", "Ga", "Ga", "Sb", "Sb", "Sb", "Sb", "Ga", "Ga", "Ga", "Ga", "As", "As", "As", "As", "Ga", "Ga", "Ga", "Ga", "Sb", "Sb", "Sb", "Sb", "Ga", "Ga", "Ga", "Ga", "As", "As", "As", "As", "Ga", "Ga", "Ga", "Ga", "Sb", "Sb", "Sb", "Sb", "Co", "Co", "Co", "Co", "Si", "Si", "Si", "Si", "Si", "Si", "Si", "Si", "Co", "Co", "Co", "Co", "Co", "Co", "Co", "Co", "Si", "Si", "Si", "Si", "Si", "Si", "Si", "Si", "Co", "Co", "Co", "Co", "Co", "Co", "Co", "Co", "Si", "Si", "Si", "Si", "Si", "Si", "Si", "Si", "Co", "Co", "Co", "Co", "Co", "Co", "Co", "Co", "Si", "Si", "Si", "Si", "Si", "Si", "Si", "Si", "Co", "Co", "Co", "Co", "Co", "Co", "Co", "Co", "Si", "Si", "Si", "Si", "Si", "Si", "Si", "Si", "Co", "Co", "Co", "Co"], "cartesian_positions_angstrom": [[5.127, 4.228, -15.913], [0.951, 0.052, -15.913], [0.947, 4.231, -15.905], [5.123, 0.055, -15.905], [3.0, 0.902, -15.838], [7.176, 5.078, -15.838], [7.171, 0.912, -15.839], [2.995, 5.087, -15.839], [5.06, 6.36, -14.996], [0.884, 2.184, -14.996], [5.063, 2.193, -14.973], [0.888, 6.368, -14.973], [7.207, 7.21, -14.927], [3.032, 3.034, -14.927], [3.032, 7.201, -14.897], [7.208, 3.025, -14.897], [2.128, 0.922, -13.679], [6.304, 5.097, -13.679], [6.308, 0.924, -13.655], [2.132, 5.099, -13.655], [0.085, 0.112, -13.415], [4.261, 4.288, -13.414], [4.238, 0.118, -13.407], [0.062, 4.293, -13.407], [2.096, 3.002, -12.786], [6.272, 7.177, -12.786], [2.096, 7.151, -12.676], [6.271, 2.975, -12.676], [8.322, 6.373, -12.651], [4.146, 2.198, -12.651], [4.18, 6.374, -12.64], [8.356, 2.198, -12.64], [7.76, 6.261, -10.242], [3.584, 2.085, -10.242], [4.754, 6.257, -10.234], [0.578, 2.081, -10.234], [0.004, 4.151, -8.688], [4.18, 8.326, -8.688], [4.157, 4.15, -8.684], [8.332, 8.326, -8.684], [6.256, 8.434, -7.279], [6.259, 4.133, -7.297], [2.083, -0.043, -7.297], [2.081, 4.258, -7.279], [6.263, 6.277, -5.944], [6.262, 2.107, -5.875], [2.087, 6.283, -5.875], [2.087, 2.102, -5.944], [8.351, 6.264, -4.326], [0.0, 2.088, -4.326], [4.176, 6.264, -4.326], [4.176, 2.088, -4.326], [0.0, 0.0, -2.748], [0.0, 4.176, -2.748], [4.176, 0.0, -2.748], [4.176, 4.176, -2.748], [6.264, 8.351, -1.374], [6.264, 4.176, -1.374], [2.088, 0.0, -1.374], [2.088, 4.176, -1.374], [6.264, 6.264, 0.0], [6.264, 2.088, 0.0], [2.088, 6.264, 0.0], [2.088, 2.088, 0.0], [8.351, 6.264, 1.579], [0.0, 2.088, 1.579], [4.176, 6.264, 1.579], [4.176, 2.088, 1.579], [0.0, 0.0, 3.158], [0.0, 4.176, 3.158], [4.176, 0.0, 3.158], [4.176, 4.176, 3.158], [6.264, 8.351, 4.531], [6.264, 4.176, 4.531], [2.088, 0.0, 4.531], [2.088, 4.176, 4.531], [6.265, 6.262, 5.915], [6.265, 2.087, 5.915], [2.089, 6.262, 5.915], [2.089, 2.087, 5.915], [4.176, 2.078, 7.499], [0.001, 6.254, 7.499], [0.001, 2.078, 7.499], [4.176, 6.254, 7.499], [0.002, 4.164, 9.082], [4.178, 4.164, 9.082], [0.002, -0.012, 9.083], [4.178, -0.012, 9.083], [2.088, 4.17, 10.47], [6.264, 4.17, 10.471], [2.088, -0.006, 10.471], [6.264, -0.006, 10.471], [2.067, 6.263, 11.849], [6.243, 6.263, 11.85], [2.067, 2.087, 11.849], [6.243, 2.087, 11.85], [8.33, 6.162, 13.457], [4.154, 6.162, 13.457], [8.33, 1.987, 13.457], [4.154, 1.987, 13.457], [4.295, 4.128, 15.187], [0.119, 8.303, 15.187], [0.119, 4.128, 15.187], [4.295, 8.303, 15.187], [2.214, 3.317, 15.402], [6.39, 3.317, 15.402], [2.214, 7.493, 15.402], [6.39, 7.493, 15.402], [4.374, 2.008, 16.203], [0.198, 2.008, 16.203], [0.198, 6.184, 16.203], [4.374, 6.184, 16.203], [6.413, 5.367, 16.339], [2.237, 1.192, 16.339], [6.413, 1.192, 16.339], [2.237, 5.367, 16.339], [7.306, 3.273, 17.599], [7.307, 7.449, 17.599], [3.131, 3.273, 17.599], [3.131, 7.449, 17.599], [0.991, 8.285, 17.677], [5.167, 4.109, 17.677], [5.167, 8.284, 17.677], [0.991, 4.109, 17.677], [7.26, 5.388, 18.526], [7.26, 1.212, 18.526], [3.085, 1.212, 18.526], [3.085, 5.388, 18.526], [5.204, 6.232, 18.593], [1.028, 2.056, 18.593], [5.204, 2.056, 18.593], [1.028, 6.232, 18.593], [4.348, 4.135, 19.913], [4.348, 8.311, 19.913], [0.172, 4.135, 19.913], [0.172, 8.311, 19.913], [2.298, 3.295, 19.971], [2.298, 7.471, 19.971], [6.474, 3.295, 19.971], [6.474, 7.471, 19.971], [4.387, 2.02, 20.818], [4.387, 6.195, 20.818], [0.212, 2.02, 20.818], [0.211, 6.195, 20.818], [2.263, 5.354, 20.873], [2.263, 1.178, 20.873], [6.438, 5.354, 20.873], [6.438, 1.178, 20.873], [3.12, 3.266, 22.2], [3.12, 7.442, 22.2], [7.296, 3.266, 22.2], [7.295, 7.442, 22.2], [0.994, 4.109, 22.259], [0.994, 8.285, 22.26], [5.17, 4.109, 22.26], [5.17, 8.285, 22.259], [3.081, 5.381, 23.108], [3.08, 1.206, 23.11], [7.256, 5.381, 23.11], [7.256, 1.205, 23.108], [1.031, 2.049, 23.163], [1.031, 6.224, 23.163], [5.207, 2.048, 23.163], [5.206, 6.224, 23.163], [4.349, 4.134, 24.489], [4.349, 8.31, 24.49], [0.173, 4.134, 24.49], [0.173, 8.31, 24.489], [2.297, 3.293, 24.551], [2.298, 7.47, 24.551], [6.473, 3.294, 24.551], [6.473, 7.468, 24.551], [4.385, 2.017, 25.395], [4.385, 6.193, 25.396], [0.21, 2.018, 25.396], [0.209, 6.193, 25.395], [2.257, 5.353, 25.454], [2.258, 1.175, 25.457], [6.434, 5.351, 25.457], [6.433, 1.177, 25.454]]}}], "notes_on_the_results": {"why_null": "Values of interface_energy_J_per_m2 and interface_energy_with_no_reservoir_J_per_m2 that aren't known to be sound are left out.", "notes": ["in cell 2 the two interfaces together are rich in the semiconductor's anions, as the search could choose among a face's endings and add atoms; a real contact with fewer to draw on could have another barrier", "at electron barriers under 0.19 eV the Fermi level is inside r²SCAN's own conduction band, whose electrons may hold the barrier up", "the search could add or remove atoms at the chemical potentials given, as if from a reservoir", "along (001) this ordered alloy is a stack of pure planes, and the search tried only three of each face's four endings, so which parent compound's layer meets the contact, and a surplus of up to a plane, may come from that limit or from only a slight preference"]}, "run_times": ["structure search with the learned potential PET-MAD, 4 runs (180 to 247 atoms): 1,290 to 1,607 s each on 16 vCPUs (AMD EPYC).", "r²SCAN relaxation in our DFT code (247 atoms): 216 s on 60 vCPUs (Intel Xeon).", "r²SCAN single point in our DFT code (247 atoms): 1,333 s on 60 vCPUs (Intel Xeon).", "r²SCAN relaxation in our DFT code (180 atoms): 513 s on 16 vCPUs (Intel Xeon).", "r²SCAN single point in our DFT code (180 atoms): 318 s on 60 vCPUs (Intel Xeon)."]}